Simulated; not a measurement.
{"formula": "InN", "space_group": "P6_3mc", "property": "elastic stiffness", "method": {"name": "r²SCAN, from the stresses under strains of about 2% with the atoms relaxed, at 0 K", "program": "dft", "known_error": "In our tests of r²SCAN on semiconductors and insulators without moments, the bulk modulus was typically 6% from the measured one (167 crystals), and the shear modulus 4%, mostly too high (57)."}, "notes": ["The constants are the independent ones, in Voigt's notation, with x along a and y in the plane of a and b.", "The first three moduli are a polycrystal's, as Hill's means of Reuss's and Voigt's bounds, and they give the sound speeds and the Debye temperature. The hydrostatic bulk modulus is a single crystal's, in the limit of zero pressure. The minimum conductivity is Cahill's estimate of what vibrations alone would carry in the same solid fully disordered, at high temperature, and isn't the crystal's.", "An elastically stable crystal can still have unstable vibrations."], "caution": "The crystal's structure or ground state is in some doubt; see the notes after the results.", "structure": {"cell": {"a": 3.548, "c": 5.722}, "sites": [["In", "2b", "1/3", "2/3", 0], ["N", "2b", "1/3", "2/3", 0.3794]], "relaxed_in": "r²SCAN", "starting_structure": "a measured one from the Crystallography Open Database"}, "values": {"bulk_modulus_GPa": 140, "shear_modulus_GPa": 56.7, "young_modulus_GPa": 150, "poisson_ratio": 0.32, "elastically_stable": true, "elastic_constants_GPa": {"C11": 224, "C12": 110, "C13": 91.5, "C33": 227, "C44": 50.8}, "density_g_per_cm3": 6.86, "hydrostatic_bulk_modulus_GPa": 140, "bulk_modulus_bounds_GPa": [140, 140], "shear_modulus_bounds_GPa": [56.4, 57.1], "universal_anisotropy_index": 0.07, "bulk_over_shear_modulus": 2.47, "young_moduli_along_x_y_z_GPa": [158, 158, 177], "linear_compressibilities_along_x_y_z_per_TPa": [2.3, 2.3, 2.55], "longitudinal_sound_speed_km_per_s": 5.61, "transverse_sound_speed_km_per_s": 2.88, "mean_sound_speed_km_per_s": 3.22, "debye_temperature_K": 384, "minimum_lattice_thermal_conductivity_W_per_m_K": 1.0}, "measured": ["The measured bulk modulus is 125.5 GPa, by x-ray diffraction under pressure (Ueno et al., Physical Review B, 1994).", "The measured elastic constants are C₁₁ = 225 GPa, C₁₂ = 109 ± 8 GPa, C₁₃ = 108 ± 8 GPa, C₃₃ = 265 GPa, C₄₄ = 55 ± 3 GPa and C₆₆ = 58 GPa, at room temperature, by inelastic x-ray scattering, on a film (Serrano et al., Physical Review Letters, 2011).", "Crystals usually soften as they warm, so a modulus that is measured at room temperature tends to lie below the true one at 0 K.", "Measured: C12 104 GPa (wurtzite, 300 K).", "Measured: Debye temperature 660 K (wurtzite, calorimetric, calorimetry).", "Measured: Debye temperature 674 K (300 K).", "Measured: Debye temperature 660 K (calorimetric, fit over narrow temperature range, heat capacity Debye fit).", "Measured: bulk modulus 125 GPa (wurtzite, X-ray diffraction).", "Measured: density 6.88 g/cm³ (hexagonal, 298 K).", "Measured: density 6810 kg/m³ (wurtzite, 300 K).", "Measured: density 6.89 g/cm³ (298 K, Archimedean displacement)."], "ground_state": {"method": "r²SCAN", "program": "dft", "energy_above_hull_meV_per_atom": 0, "magnetic_order": "none"}, "notes_on_the_results": {"notes": ["The remaining notes are on the crystal's structure and ground state.", "In r²SCAN, a gap as narrow as this crystal's is often half the real one, or less."]}, "run_times": {"this_property": ["r²SCAN relaxation in a fixed cell for the elastic constants, 4 runs (4 atoms, 5,733 k-points): from 13 s (3 steps) to 85 s (5 steps) on 16 vCPUs (Intel Xeon), summing to 2.9 min."]}}